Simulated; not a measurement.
{"material": "amorphous SiO₂/largely crystalline HfO₂ with an oxide layer of 50% Ca and 50% La, at 3.6×10¹⁴ cations/cm²", "family": "thinner and thicker dipole layers between amorphous silica and largely crystalline hafnia", "design": {"dopant": "Ca", "codopant": "La", "share": 50, "cations": 4}, "added_cations_1e14_per_cm2": {"Ca": 1.81, "La": 1.81}, "method": "Learned potentials made this structure. NEP89 quenched the two films, and PET-MAD relaxed them, and then, with every mass set to 25 u, melted the middle of the stack at 5000 K, held it at 3200 K for 4.5 ps, cooled it to 1400 K in 9 ps and then to 100 K, and relaxed it. r²SCAN at 500 eV (PAW, Γ point, dipole correction) then relaxed it for up to 12 steps, towards 0.12 eV/Å. Atoms tagged 0 stayed where the potentials put them, and those tagged 2 moved as one body. The undoped stacks' and crystalline oxides' values were calculated beforehand in the DFT code, with the same PAW files. A threshold shift is the vacuum step of a blank, which is the same stack with a layer of HfO₂, less this stack's. The blank's layer has as many cations as this one. What HSE06 adds to the blank is taken from a blank with eight. No cell was tested for whether bonds still join the silica to the hafnia.", "check_against_measurements": "At this dose the method failed its check. With La, Al and Y, mean shifts from the blank were 0.165 V off, where predicting no shift gives 0.166, though the three came out in the measured order. From the stack with no layer, which wasn't the check's zero, they were 0.05 V off. The measured values were interpolated or scaled from other doses, and the other elements and quantities are unchecked at this one. No measured shift was compared for Ca. Measured with La alone, in other stacks: −55 mV for each 10¹⁴/cm² (Suarez-Segovia et al., IEEE Electron Device Letters), and −0.35 V from a cap of unknown dose (Sato et al., VLSI Symposium 2008).", "limits": "There is no silicon channel, gate metal or fixed charge, and the layer was put at the interface by hand. The potentials have no explicit long-range electrostatics. PET-MAD's energies favour large dipoles more than r²SCAN's do, so it probably exaggerates differences between layers. The slab's free faces can set its gap. The melt's height is fixed by an assumed volume for each oxide, which the added thickness mostly repeats.", "note": "This is one small glass. Its step scatters from glass to glass by 0.6 to 1.2 V, depending on the layer, so only the mean of many is a prediction. A state's shares are as the DFT code divides it among the atoms, and another division would give other shares.", "zero_of_the_shifts": "The blank only adds HfO₂ to HfO₂, which should shift nothing, yet its vacuum step lies 0.21 ± 0.05 V from that of the stack with no layer, for an unknown cause. So the zero of these shifts is unsure by about that much, and those from the blank were mostly more negative than the measured ones.", "threshold_shift_of_all_cells_V": {"mean": -0.35, "standard_error": 0.078, "cells": 127, "mean_from_the_stack_with_no_layer": -0.136}, "r2SCAN": {"vacuum_step_hafnia_less_silica_eV": -1.056, "slab_gap_eV": 4.547, "highest_filled_state_shares": {"O": 0.95, "Si": 0.0, "Hf": 0.04, "Ca": 0.0, "La": 0.0}, "lowest_empty_state_shares": {"O": 0.39, "Si": 0.0, "Hf": 0.61, "Ca": 0.0, "La": 0.0}, "threshold_shift_V": -0.358, "largest_force_left_eV_per_angstrom": 0.108, "dopants": {"Ca": {"effective_coordination_number": 4.57, "oxygen_bond_angstrom": 2.342, "share_of_its_oxygens_on_Si": 0.62, "share_of_its_oxygens_on_Hf": 0.5}, "La": {"effective_coordination_number": 5.01, "oxygen_bond_angstrom": 2.392, "share_of_its_oxygens_on_Si": 0.27, "share_of_its_oxygens_on_Hf": 0.82}}, "Si_O_Si_bridges": 44, "oxygens_on_one_Si": 8, "O_O_bonds": 0}, "structure_from_the_learned_potentials": {"cell_angstrom": [10.5, 10.5, 28.0], "elements": "O O O O O Si Si Si Si O Si Si O O O O O O O O Si Si O O Si Si O O O O Si O O Si Si O O Si O O Si Si Si Si O Si O O O O O O Si Si O O O Si O O O O O Si O O O O O Si O O Hf O Hf Hf Hf Hf O O O O O O O O O O O Hf O O O O O O O O O O O O O O Hf Hf Hf O O O O O Hf Hf Hf O O O O O Hf Hf Hf Hf Hf Hf O Hf O Hf Hf O O O O O Hf Hf O O Hf O O O Ca La O La O Ca O O O", "tags": "011010011110010011100101011000111100001111111011100001110000000000111001221111211121211221222121121212211212212121211212122122221122111121222112111111111", "positions_angstrom": [[1.5, 6.109, 8.821], [7.74, 0.332, 12.436], [9.709, 1.904, 12.372], [9.453, 1.032, 5.494], [10.088, 6.258, 14.961], [4.208, 8.184, 6.499], [9.647, 2.476, 6.289], [0.374, 5.875, 13.589], [9.833, 8.1, 11.588], [3.847, 9.219, 10.852], [8.213, 4.731, 9.652], [3.072, 6.487, 8.688], [7.533, 4.379, 8.19], [10.023, 4.631, 12.832], [8.498, 3.562, 5.876], [2.8, 2.696, 7.813], [2.267, 1.387, 10.125], [1.126, 3.25, 11.401], [5.738, 7.47, 11.64], [9.347, 2.106, 7.852], [7.524, 4.675, 6.604], [10.048, 3.396, 11.726], [7.769, 8.031, 7.933], [3.644, 2.646, 12.064], [6.704, 9.218, 7.963], [0.081, 6.744, 9.107], [8.876, 3.538, 10.595], [3.265, 4.152, 5.729], [8.193, 6.123, 6.219], [9.105, 8.671, 5.693], [2.223, 2.022, 11.617], [6.185, 2.519, 12.869], [9.118, 0.604, 10.041], [6.215, 0.855, 12.691], [9.963, 10.041, 6.005], [0.976, 9.902, 5.486], [5.645, 8.907, 6.778], [2.952, 1.328, 8.678], [5.549, 0.627, 11.24], [1.814, 0.948, 12.729], [7.095, 6.604, 11.713], [4.154, 7.678, 11.375], [9.124, 0.522, 11.668], [4.793, 3.376, 12.934], [7.468, 5.877, 13.073], [2.338, 2.895, 6.256], [9.256, 5.32, 17.341], [3.611, 6.69, 10.204], [7.093, 5.537, 10.469], [3.351, 7.867, 7.852], [0.69, 3.065, 6.124], [9.98, 10.101, 7.628], [4.397, 5.188, 6.367], [4.923, 10.207, 10.105], [5.946, 9.182, 9.386], [4.454, 3.644, 14.532], [5.934, 4.643, 6.164], [2.359, 10.478, 6.101], [3.961, 5.355, 7.935], [3.424, 9.337, 5.679], [2.252, 0.192, 7.733], [2.692, 1.472, 5.506], [4.458, 0.77, 8.941], [8.807, 7.499, 6.826], [10.143, 7.243, 7.689], [4.354, 6.725, 5.752], [0.133, 7.934, 10.195], [9.546, 5.624, 9.549], [4.782, 4.928, 12.476], [9.003, 0.622, 8.409], [7.481, 0.161, 7.979], [10.03, 9.678, 12.028], [3.756, 4.972, 22.085], [4.906, 3.221, 22.51], [7.756, 8.672, 18.314], [4.829, 3.253, 16.595], [0.28, 6.686, 16.942], [0.132, 9.995, 16.988], [10.156, 3.23, 22.514], [1.26, 10.163, 18.765], [3.937, 6.719, 18.636], [1.321, 3.258, 18.882], [2.464, 3.228, 22.461], [1.326, 4.911, 16.871], [5.227, 4.972, 20.696], [8.89, 3.014, 18.373], [6.663, 8.373, 16.746], [5.226, 8.474, 20.694], [10.153, 10.229, 22.509], [3.909, 5.823, 14.023], [7.711, 10.228, 22.459], [7.753, 8.477, 20.502], [5.227, 1.475, 20.691], [6.379, 1.858, 16.685], [2.461, 10.225, 22.456], [0.9, 1.534, 16.941], [5.388, 6.621, 14.963], [2.505, 1.48, 20.501], [3.908, 5.157, 16.596], [2.504, 8.479, 20.497], [9.529, 8.162, 17.555], [4.903, 10.224, 22.506], [4.901, 6.722, 22.509], [6.439, 3.245, 18.924], [5.295, 6.763, 16.967], [1.092, 10.23, 20.983], [2.603, 1.469, 18.249], [7.754, 4.976, 20.504], [10.152, 6.726, 22.51], [6.821, 6.717, 18.749], [7.71, 6.73, 22.46], [3.75, 10.299, 18.309], [6.345, 3.224, 20.984], [7.491, 1.516, 18.334], [1.095, 3.23, 20.986], [1.452, 8.355, 16.75], [9.708, 3.208, 15.425], [7.756, 1.48, 20.503], [6.549, 10.254, 18.868], [7.713, 3.228, 22.461], [2.744, 5.023, 18.372], [3.754, 8.473, 22.082], [9.004, 8.477, 22.087], [7.66, 4.802, 18.436], [6.341, 6.724, 20.985], [9.007, 4.976, 22.088], [2.46, 6.729, 22.452], [3.759, 1.474, 22.085], [1.305, 6.68, 18.793], [10.482, 3.4, 17.248], [6.342, 10.225, 20.984], [10.476, 8.479, 20.697], [3.797, 3.235, 18.366], [6.514, 4.818, 16.762], [0.233, 7.271, 12.684], [4.008, 8.28, 16.643], [9.008, 1.479, 22.088], [2.82, 8.493, 18.317], [10.477, 1.483, 20.698], [2.505, 4.974, 20.499], [1.09, 6.728, 20.981], [8.778, 0.079, 17.635], [3.603, 1.656, 16.402], [10.476, 4.978, 20.695], [1.638, 9.281, 13.356], [5.162, 10.246, 16.166], [8.306, 7.702, 11.444], [8.056, 4.801, 14.875], [5.521, 0.152, 13.926], [0.648, 1.723, 14.525], [3.389, 7.489, 12.801], [0.345, 10.121, 15.035], [1.878, 5.496, 13.92]]}, "structure_after_r2SCAN": {"cell_angstrom": [10.5, 10.5, 28.0], "elements": "O O O O O Si Si Si Si O Si Si O O O O O O O O Si Si O O Si Si O O O O Si O O Si Si O O Si O O Si Si Si Si O Si O O O O O O Si Si O O O Si O O O O O Si O O O O O Si O O Hf O Hf Hf Hf Hf O O O O O O O O O O O Hf O O O O O O O O O O O O O O Hf Hf Hf O O O O O Hf Hf Hf O O O O O Hf Hf Hf Hf Hf Hf O Hf O Hf Hf O O O O O Hf Hf O O Hf O O O Ca La O La O Ca O O O", "tags": "011010011110010011100101011000111100001111111011100001110000000000111001221111211121211221222121121212211212212121211212122122221122111121222112111111111", "positions_angstrom": [[1.5, 6.109, 8.821], [7.639, 0.368, 12.491], [9.589, 1.92, 12.328], [9.453, 1.032, 5.494], [9.683, 6.221, 14.817], [4.208, 8.184, 6.499], [9.647, 2.476, 6.289], [0.066, 5.879, 13.506], [9.705, 8.148, 11.497], [3.772, 9.253, 10.806], [8.158, 4.776, 9.644], [3.072, 6.487, 8.688], [7.533, 4.379, 8.19], [9.825, 4.63, 12.706], [8.498, 3.562, 5.876], [2.8, 2.696, 7.813], [2.176, 1.346, 10.077], [0.995, 3.23, 11.32], [5.62, 7.551, 11.629], [9.347, 2.106, 7.852], [7.524, 4.675, 6.604], [9.919, 3.387, 11.648], [7.769, 8.031, 7.933], [3.529, 2.622, 11.931], [6.704, 9.218, 7.963], [0.076, 6.738, 9.108], [8.736, 3.523, 10.536], [3.265, 4.152, 5.729], [8.193, 6.123, 6.219], [9.105, 8.671, 5.693], [2.089, 1.998, 11.555], [6.032, 2.548, 12.869], [9.041, 0.616, 10.038], [6.096, 0.876, 12.679], [9.963, 10.041, 6.005], [0.976, 9.902, 5.486], [5.645, 8.907, 6.778], [2.952, 1.328, 8.678], [5.537, 0.642, 11.191], [1.675, 0.968, 12.704], [6.994, 6.725, 11.602], [4.039, 7.721, 11.363], [8.997, 0.537, 11.664], [4.608, 3.365, 12.858], [7.389, 6.032, 12.962], [2.338, 2.895, 6.256], [8.738, 5.304, 17.161], [3.579, 6.693, 10.2], [7.019, 5.63, 10.384], [3.351, 7.867, 7.852], [0.69, 3.065, 6.124], [9.98, 10.101, 7.628], [4.397, 5.188, 6.367], [4.902, 10.194, 10.089], [5.926, 9.167, 9.375], [4.143, 3.593, 14.423], [5.934, 4.643, 6.164], [2.359, 10.478, 6.101], [3.961, 5.355, 7.935], [3.424, 9.337, 5.679], [2.252, 0.192, 7.733], [2.692, 1.472, 5.506], [4.458, 0.77, 8.941], [8.807, 7.499, 6.826], [10.143, 7.243, 7.689], [4.354, 6.725, 5.752], [0.101, 7.956, 10.166], [9.532, 5.628, 9.581], [4.626, 4.921, 12.433], [9.003, 0.622, 8.409], [7.481, 0.161, 7.979], [9.915, 9.702, 11.986], [3.176, 4.962, 21.885], [4.326, 3.211, 22.31], [7.24, 8.688, 18.134], [4.369, 3.244, 16.507], [-0.251, 6.68, 16.771], [-0.392, 9.988, 16.791], [9.576, 3.221, 22.314], [0.699, 10.14, 18.566], [3.4, 6.717, 18.46], [0.771, 3.258, 18.703], [1.884, 3.219, 22.26], [0.819, 4.902, 16.7], [4.646, 4.962, 20.496], [8.346, 3.01, 18.192], [6.133, 8.405, 16.592], [4.645, 8.464, 20.493], [9.572, 10.22, 22.308], [3.61, 5.771, 13.939], [7.13, 10.218, 22.259], [7.172, 8.468, 20.302], [4.647, 1.465, 20.491], [5.874, 1.819, 16.508], [1.881, 10.216, 22.256], [0.372, 1.538, 16.805], [5.097, 6.562, 14.844], [1.925, 1.471, 20.301], [3.433, 5.156, 16.403], [1.923, 8.469, 20.296], [8.986, 8.166, 17.32], [4.323, 10.214, 22.306], [4.32, 6.712, 22.308], [5.87, 3.232, 18.706], [4.816, 6.773, 16.819], [0.511, 10.22, 20.783], [2.059, 1.472, 18.068], [7.174, 4.966, 20.304], [9.572, 6.717, 22.31], [6.278, 6.707, 18.545], [7.129, 6.721, 22.259], [3.184, 10.28, 18.109], [5.764, 3.215, 20.784], [6.973, 1.498, 18.152], [0.514, 3.221, 20.785], [0.926, 8.336, 16.552], [9.274, 3.192, 15.24], [7.176, 1.47, 20.303], [5.996, 10.253, 18.664], [7.133, 3.218, 22.26], [2.218, 5.024, 18.186], [3.173, 8.464, 21.882], [8.424, 8.467, 21.887], [7.137, 4.781, 18.246], [5.76, 6.714, 20.784], [8.427, 4.967, 21.888], [1.879, 6.719, 22.252], [3.179, 1.464, 21.884], [0.762, 6.678, 18.61], [9.954, 3.412, 17.086], [5.762, 10.216, 20.784], [9.895, 8.469, 20.497], [3.248, 3.238, 18.215], [6.028, 4.771, 16.581], [0.003, 7.291, 12.634], [3.485, 8.242, 16.424], [8.427, 1.47, 21.888], [2.276, 8.473, 18.118], [9.897, 1.473, 20.497], [1.924, 4.964, 20.299], [0.509, 6.718, 20.78], [8.247, 0.067, 17.453], [3.08, 1.677, 16.233], [9.895, 4.968, 20.495], [1.414, 9.296, 13.341], [4.662, 10.248, 16.01], [8.171, 7.836, 11.257], [7.606, 4.743, 14.682], [5.29, 0.158, 13.831], [0.417, 1.793, 14.45], [3.209, 7.504, 12.742], [0.005, 10.185, 14.878], [1.573, 5.532, 13.86]]}, "run_times": ["melt and quench of 2 cells with the learned potential PET-MAD, 64 runs (153 atoms): 2,078 to 5,791 s each on 4 vCPUs (AMD EPYC, Intel Xeon).", "r²SCAN relaxation, 127 runs (153 atoms): 92 to 796 s each on 16 vCPUs (AMD EPYC, Intel Xeon).", "HSE06 single point, 4 runs (153 atoms): 467 to 1,190 s each on 16 vCPUs (AMD EPYC, Intel Xeon)."]}